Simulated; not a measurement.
{"material": "V₂C on Si(111)", "family": "metallic compounds on silicon and germanium", "design": {"semiconductor": "Si", "face": "(111)", "contact": "V2C"}, "name": "V₂C on Si(111)", "semiconductor": "Si", "semiconductor_face": "(111)", "contact": "V2C", "contact_structure": "relaxed from COD 1533881", "contact_space_group": "Pbcn", "spin": "none, so any magnetic order is left out", "terminating_element": null, "segregated_element": null, "method": "Periodic cells of alternating semiconductor and contact, each with two interfaces and its own orientation of the contact, which takes the strain. The learned potential PET-MAD chose each cell's endings and arrangement. Our DFT code then relaxed all but the semiconductor's middle in r²SCAN (PAW, 480 eV). A barrier joins r²SCAN's Fermi level to the bulk's HSE06 band edges through the electrostatic potential in that middle, with spin–orbit coupling in the valence edge. It and the interface energy are means of the cell's two interfaces. The interface energy is against the bulk semiconductor and the strained contact, whose strain energy is the learned potential's, at the chemical potentials given, which are in the middle of any range that is left free, and against the pure element for any added atoms. That with no reservoir has each cell at the potentials that favour it least, of those that the two crystals allow. A relaxation has settled once its forces are under 0.12 eV/Å and the next step promises under 0.03 eV, or once they are under 0.35 eV/Å and two steps have gained under 0.03 eV.", "check_against_measurements": {"summary": "This method failed its comparison with measurements on such contacts. Against published barriers of 12 compound contacts on Si and Ge, half of them sputtered nitrides and most with one reading, it was 0.30 eV off (root mean square). The difference between two contacts was 0.36 eV off, which is worse than the 0.26 eV of predicting none, and had the right sign in only 7 of 18 pairs that differ by 0.2 eV or more. Three of the nitrides, including the worst miss, had an amorphous layer at the interface, which the calculation lacks, but it fails without them too. SiGe and interface energies are unchecked. So these values are this method's, and aren't known to be a real contact's.", "properties": {}}, "notes": ["every interface is clean and at 0 K; the search lets the outer 3 to 4 Å of each crystal mix, which for a reactive metal can take up most or all of the contact, as that may be only 11 Å thick", "the search is short and can miss the lowest arrangement, and the barriers have no image lowering or band bending", "the k-mesh is shifted to leave out the zone's centre, so states at a band's very edge aren't sampled; a negative barrier means that the Fermi level lies in the band, and its size is rough", "VASP supplied the band edges' small steps from the k-mesh to the true extrema, and the spin–orbit shift"], "electron_barrier_eV": 0.42, "hole_barrier_eV": 0.7, "hse06_band_gap_eV": 1.12, "interface_energy_J_per_m2": 1.35, "interface_energy_with_no_reservoir_J_per_m2": 1.64, "values_are": "means over the cells", "cells_without_a_result": 0, "barrier_standard_error_eV": 0.07, "barrier_standard_error_is": "from the 0.14 eV by which such a contact's cells usually scatter", "chemical_potentials_against_the_elements_eV": {"Si": 0.0, "V": -0.45, "C": -0.9}, "cells": [{"contact_face": "(100)", "contact_strains_percent": [0.6, -0.1], "area_angstrom2": 115.3, "formula": "C48Si136V116", "electron_barrier_eV": 0.41, "hole_barrier_eV": 0.71, "interface_energy_J_per_m2": 1.21, "rough_electron_barriers_at_the_semiconductors_upper_and_lower_faces_from_the_field_in_its_middle_eV": [0.49, 0.32], "depth_of_the_deepest_atom_whose_bonding_differs_from_the_bulks_angstrom": 4.0, "k_mesh": [4, 4, 1], "largest_force_eV_per_angstrom": 0.098, "relaxation_settled": true, "thickest_mixed_layer_angstrom": 1.1, "contact_atoms": 164, "contact_atoms_over_3.6_angstrom_from_the_semiconductors": 112, "structure_from_the_learned_potential": {"lattice_angstrom": [[11.539, 0.0, 0.0], [-5.77, 9.993, 0.0], [3.332, 3.234, 38.513]], "species": ["V", "V", "V", "V", "V", "V", "V", "V", "V", "V", "V", "V", "V", "V", "V", "V", "C", "C", "C", "C", "C", "C", "C", "C", "V", "V", "V", "V", "V", "V", "V", "V", "V", "V", "V", "V", "V", "V", "V", "V", "Si", "Si", "Si", "Si", "Si", "Si", "Si", "Si", "Si", "Si", "Si", "Si", "Si", "Si", "V", "V", "Si", "Si", "Si", "Si", "Si", "Si", "Si", "Si", "Si", "Si", "Si", "Si", "Si", "Si", "Si", "Si", "Si", "Si", "Si", "Si", "Si", "Si", "Si", "Si", "Si", "Si", "Si", "Si", "Si", "Si", "Si", "Si", "Si", "Si", "Si", "Si", "Si", "Si", "Si", "Si", "Si", "Si", "Si", "Si", "Si", "Si", "Si", "Si", "Si", "Si", "Si", "Si", "Si", "Si", "Si", "Si", "Si", "Si", "Si", "Si", "Si", "Si", "Si", "Si", "Si", "Si", "Si", "Si", "Si", "Si", "Si", "Si", "Si", "Si", "Si", "Si", "Si", "Si", "Si", "Si", "Si", "Si", "Si", "Si", "Si", "Si", "Si", "Si", "Si", "Si", "Si", "Si", "Si", "Si", "Si", "Si", "Si", "Si", "Si", "Si", "Si", "Si", "Si", "Si", "Si", "Si", "Si", "Si", "V", "V", "Si", "Si", "Si", "Si", "Si", "Si", "Si", "Si", "Si", "Si", "Si", "Si", "Si", "Si", "V", "V", "V", "V", "V", "V", "V", "V", "V", "V", "V", "V", "V", "V", "V", "V", "C", "C", "C", "C", "C", "C", "C", "C", "V", "V", "V", "V", "V", "V", "V", "V", "V", "V", "V", "V", "V", "V", "V", "V", "C", "C", "C", "C", "C", "C", "C", "C", "V", "V", "V", "V", "V", "V", "V", "V", "V", "V", "V", "V", "V", "V", "V", "V", "C", "C", "C", "C", "C", "C", "C", "C", "V", "V", "V", "V", "V", "V", "V", "V", "V", "V", "V", "V", "V", "V", "V", "V", "C", "C", "C", "C", "C", "C", "C", "C", "V", "V", "V", "V", "V", "V", "V", "V", "V", "V", "V", "V", "V", "V", "V", "V", "C", "C", "C", "C", "C", "C", "C", "C"], "cartesian_positions_angstrom": [[3.845, 0.329, -14.882], [0.961, 0.315, -14.806], [6.768, 0.267, -14.829], [0.959, 5.325, -14.772], [3.852, 5.224, -14.795], [-0.548, 7.843, -14.806], [9.599, 0.351, -14.776], [2.439, 7.749, -14.756], [6.733, 5.35, -14.759], [-0.469, 2.758, -14.741], [5.279, 7.839, -14.75], [5.334, 2.721, -14.749], [-3.376, 7.799, -14.746], [-1.883, 5.303, -14.692], [2.387, 2.735, -14.724], [8.166, 2.882, -14.656], [0.881, 8.568, -13.722], [5.2, 6.145, -13.684], [0.923, 3.624, -13.644], [3.858, 3.542, -13.65], [-1.97, 8.722, -13.668], [8.143, 1.115, -13.633], [-0.495, 1.095, -13.594], [-3.356, 6.147, -13.57], [-3.286, 9.948, -12.792], [5.365, 4.383, -12.702], [-0.572, 4.518, -12.634], [2.292, 9.317, -12.647], [2.394, 4.427, -12.645], [-0.502, 9.656, -12.66], [5.571, 9.325, -12.606], [6.634, 6.858, -12.482], [0.826, 6.952, -12.486], [6.763, 1.957, -12.418], [0.795, 2.077, -12.348], [3.841, 6.979, -12.33], [-2.106, 7.238, -12.334], [8.322, 4.534, -12.311], [9.566, 1.616, -12.292], [3.868, 2.07, -12.245], [-4.005, 8.63, -10.951], [3.861, 9.205, -10.904], [2.26, 5.753, -10.749], [-0.192, 8.283, -10.689], [-0.918, 5.873, -10.649], [5.283, 5.634, -10.692], [-1.071, 3.219, -10.629], [3.772, 0.018, -10.627], [7.419, 0.412, -10.593], [2.357, 3.175, -10.551], [5.329, 3.15, -10.537], [8.048, 2.814, -10.505], [-0.03, 0.643, -10.489], [7.928, 6.235, -10.46], [5.549, 7.816, -9.893], [2.085, 7.893, -9.865], [3.821, 6.6, -8.464], [-0.031, 6.619, -8.473], [-1.861, 3.317, -8.328], [-1.942, 9.974, -8.269], [7.682, 0.044, -8.252], [1.973, 3.299, -8.239], [-0.017, 0.055, -8.229], [5.757, 3.296, -8.231], [7.702, 6.642, -8.187], [7.711, 4.4, -7.478], [0.054, 4.447, -7.467], [-1.88, 7.761, -7.478], [3.856, 4.453, -7.456], [5.735, 1.085, -7.454], [9.603, 1.135, -7.445], [5.719, 7.763, -7.442], [1.925, 7.764, -7.442], [1.94, 1.093, -7.44], [7.693, 4.442, -5.104], [5.77, 7.773, -5.104], [9.616, 1.11, -5.104], [0.0, 4.442, -5.104], [-1.923, 7.773, -5.104], [1.923, 1.11, -5.104], [3.846, 4.442, -5.104], [1.923, 7.773, -5.104], [5.77, 1.11, -5.104], [-1.923, 5.552, -4.318], [-3.846, 8.883, -4.318], [0.0, 2.221, -4.318], [1.923, 5.552, -4.318], [0.0, 8.883, -4.318], [3.846, 2.221, -4.318], [5.77, 5.552, -4.318], [3.846, 8.883, -4.318], [7.693, 2.221, -4.318], [-1.923, 5.552, -1.963], [-3.846, 8.883, -1.963], [0.0, 2.221, -1.963], [1.923, 5.552, -1.963], [0.0, 8.883, -1.963], [3.846, 2.221, -1.963], [5.77, 5.552, -1.963], [3.846, 8.883, -1.963], [7.693, 2.221, -1.963], [0.0, 6.662, -1.178], [-1.923, 9.993, -1.178], [1.923, 3.331, -1.178], [3.846, 6.662, -1.178], [1.923, 9.993, -1.178], [5.77, 3.331, -1.178], [-3.846, 6.662, -1.178], [0.0, 0.0, -1.178], [-1.923, 3.331, -1.178], [0.0, 6.662, 1.178], [-1.923, 9.993, 1.178], [1.923, 3.331, 1.178], [3.846, 6.662, 1.178], [1.923, 9.993, 1.178], [5.77, 3.331, 1.178], [-3.846, 6.662, 1.178], [5.77, 9.993, 1.178], [-1.923, 3.331, 1.178], [1.923, 7.773, 1.963], [5.77, 1.11, 1.963], [3.846, 4.442, 1.963], [5.77, 7.773, 1.963], [9.616, 1.11, 1.963], [7.693, 4.442, 1.963], [-1.923, 7.773, 1.963], [1.923, 1.11, 1.963], [0.0, 4.442, 1.963], [1.923, 7.773, 4.318], [5.77, 1.11, 4.318], [3.846, 4.442, 4.318], [5.77, 7.773, 4.318], [9.616, 1.11, 4.318], [7.693, 4.442, 4.318], [-1.923, 7.773, 4.318], [1.923, 1.11, 4.318], [0.0, 4.442, 4.318], [3.846, 8.883, 5.104], [7.693, 2.221, 5.104], [5.77, 5.552, 5.104], [-3.846, 8.883, 5.104], [0.0, 2.221, 5.104], [-1.923, 5.552, 5.104], [0.0, 8.883, 5.104], [3.846, 2.221, 5.104], [1.923, 5.552, 5.104], [1.888, 5.541, 7.423], [-1.921, 5.541, 7.418], [-0.011, 2.208, 7.429], [3.846, 2.245, 7.49], [3.801, 8.888, 7.446], [-3.777, 8.917, 7.468], [-0.024, 8.838, 7.467], [5.774, 5.599, 7.544], [1.874, 3.342, 8.243], [-0.019, 6.593, 8.248], [3.777, 6.673, 8.254], [-5.772, 9.977, 8.25], [-1.914, 3.33, 8.216], [-3.79, 6.685, 8.282], [5.753, 3.395, 8.442], [3.947, 0.064, 8.467], [1.859, 9.974, 8.326], [7.646, 2.226, 7.497], [3.533, 9.043, 10.006], [-3.602, 8.964, 9.993], [5.711, 5.439, 10.487], [-1.288, 3.68, 10.469], [1.244, 3.626, 10.514], [-0.001, 5.9, 10.523], [4.376, 3.272, 10.612], [1.187, 8.847, 10.584], [-1.342, 8.544, 10.609], [-5.785, 9.917, 10.59], [2.864, 1.164, 10.622], [3.705, 6.661, 10.614], [-3.718, 6.581, 10.654], [5.562, 0.923, 10.622], [9.066, 1.318, 10.592], [7.056, 2.946, 10.646], [5.738, 7.723, 12.033], [-0.081, 2.579, 12.354], [7.106, 4.981, 12.385], [1.527, 5.247, 12.389], [-1.633, 5.273, 12.343], [7.322, 0.432, 12.413], [2.702, 7.864, 12.393], [4.267, 5.118, 12.446], [2.748, 2.69, 12.463], [-0.039, 7.603, 12.425], [1.376, 0.203, 12.486], [-2.877, 7.819, 12.513], [8.773, 2.788, 12.43], [4.157, 0.164, 12.538], [10.089, 0.139, 12.512], [5.645, 2.574, 12.594], [1.432, 6.871, 13.57], [5.758, 9.229, 13.555], [-1.485, 6.873, 13.582], [5.701, 4.339, 13.615], [1.338, 1.882, 13.612], [8.617, 4.373, 13.6], [2.826, 9.417, 13.609], [4.219, 1.829, 13.671], [5.737, 6.08, 14.656], [-4.297, 8.478, 14.645], [1.386, 3.603, 14.672], [2.9, 6.017, 14.664], [-0.026, 6.071, 14.686], [-1.459, 8.583, 14.702], [-1.424, 3.499, 14.665], [4.284, 8.544, 14.684], [-0.022, 0.966, 14.722], [1.433, 8.526, 14.719], [8.617, 1.088, 14.726], [-2.873, 6.007, 14.714], [5.767, 1.009, 14.755], [7.176, 3.576, 14.748], [4.311, 3.502, 14.775], [2.788, 1.084, 14.771], [7.17, 6.838, 15.82], [10.07, 1.85, 15.842], [-0.037, 9.345, 15.869], [2.826, 4.358, 15.834], [7.161, 1.876, 15.868], [4.282, 6.864, 15.82], [-0.061, 4.376, 15.825], [-2.94, 9.355, 15.841], [5.664, 2.713, 16.96], [2.789, 7.71, 16.937], [-1.542, 5.214, 16.937], [1.34, 0.206, 16.95], [7.153, 5.134, 16.936], [10.044, 0.134, 16.952], [-0.054, 7.633, 16.951], [2.814, 2.644, 16.958], [8.611, 2.639, 17.0], [5.715, 7.631, 16.974], [1.38, 5.143, 16.976], [4.261, 0.137, 17.007], [4.224, 5.216, 16.979], [7.118, 0.214, 17.014], [-2.992, 7.702, 16.98], [-0.097, 2.718, 16.986], [8.616, 4.353, 18.093], [5.73, 9.337, 18.098], [1.406, 6.847, 18.093], [4.281, 1.851, 18.105], [5.712, 4.376, 18.094], [2.835, 9.36, 18.102], [-1.494, 6.872, 18.092], [1.384, 1.872, 18.102], [5.727, 6.089, 19.188], [8.62, 1.084, 19.198], [-1.477, 8.578, 19.212], [1.402, 3.591, 19.207], [-1.432, 3.515, 19.202], [-4.317, 8.506, 19.204], [2.886, 6.008, 19.204], [5.773, 1.001, 19.205], [-2.876, 6.013, 19.234], [0.006, 1.008, 19.245], [1.45, 8.496, 19.252], [4.326, 3.513, 19.245], [7.174, 3.587, 19.241], [4.288, 8.58, 19.252], [-0.035, 6.082, 19.242], [2.844, 1.085, 19.252], [7.172, 6.856, 20.342], [10.061, 1.851, 20.346], [-0.038, 9.333, 20.364], [2.836, 4.351, 20.359], [7.156, 1.865, 20.343], [4.264, 6.876, 20.352], [-0.05, 4.377, 20.356], [-2.935, 9.368, 20.36], [5.66, 2.707, 21.439], [2.769, 7.701, 21.49], [-1.527, 5.242, 21.45], [1.34, 0.216, 21.455], [7.162, 5.15, 21.418], [10.033, 0.14, 21.456], [-0.051, 7.63, 21.499], [2.817, 2.639, 21.467], [8.598, 2.643, 21.472], [5.71, 7.634, 21.491], [1.38, 5.143, 21.524], [4.276, 0.138, 21.511], [4.22, 5.223, 21.486], [7.109, 0.21, 21.504], [-2.978, 7.709, 21.512], [-0.097, 2.716, 21.504], [8.638, 4.357, 22.552], [5.728, 9.338, 22.602], [1.39, 6.852, 22.666], [4.28, 1.851, 22.6], [5.709, 4.377, 22.539], [2.827, 9.365, 22.614], [-1.492, 6.872, 22.648], [1.379, 1.871, 22.62]]}, "structure_relaxed_in_r2scan": {"lattice_angstrom": [[11.539, 0.0, 0.0], [-5.77, 9.993, 0.0], [3.34, 3.236, 38.498]], "species": ["V", "V", "V", "V", "V", "V", "V", "V", "V", "V", "V", "V", "V", "V", "V", "V", "C", "C", "C", "C", "C", "C", "C", "C", "V", "V", "V", "V", "V", "V", "V", "V", "V", "V", "V", "V", "V", "V", "V", "V", "Si", "Si", "Si", "Si", "Si", "Si", "Si", "Si", "Si", "Si", "Si", "Si", "Si", "Si", "V", "V", "Si", "Si", "Si", "Si", "Si", "Si", "Si", "Si", "Si", "Si", "Si", "Si", "Si", "Si", "Si", "Si", "Si", "Si", "Si", "Si", "Si", "Si", "Si", "Si", "Si", "Si", "Si", "Si", "Si", "Si", "Si", "Si", "Si", "Si", "Si", "Si", "Si", "Si", "Si", "Si", "Si", "Si", "Si", "Si", "Si", "Si", "Si", "Si", "Si", "Si", "Si", "Si", "Si", "Si", "Si", "Si", "Si", "Si", "Si", "Si", "Si", "Si", "Si", "Si", "Si", "Si", "Si", "Si", "Si", "Si", "Si", "Si", "Si", "Si", "Si", "Si", "Si", "Si", "Si", "Si", "Si", "Si", "Si", "Si", "Si", "Si", "Si", "Si", "Si", "Si", "Si", "Si", "Si", "Si", "Si", "Si", "Si", "Si", "Si", "Si", "Si", "Si", "Si", "Si", "Si", "Si", "Si", "Si", "V", "V", "Si", "Si", "Si", "Si", "Si", "Si", "Si", "Si", "Si", "Si", "Si", "Si", "Si", "Si", "V", "V", "V", "V", "V", "V", "V", "V", "V", "V", "V", "V", "V", "V", "V", "V", "C", "C", "C", "C", "C", "C", "C", "C", "V", "V", "V", "V", "V", "V", "V", "V", "V", "V", "V", "V", "V", "V", "V", "V", "C", "C", "C", "C", "C", "C", "C", "C", "V", "V", "V", "V", "V", "V", "V", "V", "V", "V", "V", "V", "V", "V", "V", "V", "C", "C", "C", "C", "C", "C", "C", "C", "V", "V", "V", "V", "V", "V", "V", "V", "V", "V", "V", "V", "V", "V", "V", "V", "C", "C", "C", "C", "C", "C", "C", "C", "V", "V", "V", "V", "V", "V", "V", "V", "V", "V", "V", "V", "V", "V", "V", "V", "C", "C", "C", "C", "C", "C", "C", "C"], "cartesian_positions_angstrom": [[3.84, 0.34, -14.856], [0.938, 0.32, -14.803], [6.771, 0.248, -14.858], [0.959, 5.33, -14.76], [3.856, 5.206, -14.798], [-0.557, 7.854, -14.826], [9.582, 0.343, -14.793], [2.446, 7.728, -14.733], [6.727, 5.357, -14.77], [-0.482, 2.753, -14.76], [5.27, 7.836, -14.73], [5.339, 2.716, -14.739], [-3.374, 7.802, -14.76], [-1.875, 5.309, -14.686], [2.377, 2.744, -14.726], [8.166, 2.879, -14.652], [0.872, 8.582, -13.737], [5.212, 6.127, -13.684], [0.911, 3.618, -13.65], [3.85, 3.537, -13.656], [-1.984, 8.712, -13.666], [8.134, 1.114, -13.649], [-0.52, 1.104, -13.596], [-3.356, 6.149, -13.591], [-3.318, 9.955, -12.776], [5.378, 4.357, -12.694], [-0.53, 4.542, -12.602], [2.297, 9.323, -12.66], [2.402, 4.415, -12.621], [-0.517, 9.667, -12.667], [5.565, 9.327, -12.614], [6.645, 6.853, -12.487], [0.776, 6.938, -12.529], [6.715, 1.929, -12.47], [0.796, 2.065, -12.374], [3.806, 6.964, -12.391], [-2.087, 7.216, -12.351], [8.361, 4.506, -12.362], [9.55, 1.613, -12.283], [3.862, 2.041, -12.279], [-3.996, 8.613, -10.941], [3.854, 9.16, -10.901], [2.149, 5.752, -10.751], [-0.187, 8.339, -10.712], [-0.928, 5.876, -10.619], [5.145, 5.615, -10.714], [-1.054, 3.205, -10.642], [3.776, 0.106, -10.637], [7.429, 0.423, -10.609], [2.279, 3.114, -10.571], [5.367, 3.096, -10.563], [8.015, 2.805, -10.511], [-0.029, 0.666, -10.521], [7.921, 6.183, -10.491], [5.576, 7.779, -9.908], [2.048, 7.888, -9.863], [3.802, 6.609, -8.46], [-0.021, 6.606, -8.476], [-1.858, 3.329, -8.348], [-1.936, 9.958, -8.278], [7.695, 0.051, -8.25], [1.967, 3.294, -8.246], [-0.008, 0.052, -8.249], [5.758, 3.296, -8.248], [7.678, 6.635, -8.211], [7.709, 4.402, -7.472], [0.051, 4.449, -7.454], [-1.888, 7.743, -7.482], [3.854, 4.456, -7.459], [5.743, 1.084, -7.451], [9.616, 1.144, -7.45], [5.679, 7.759, -7.439], [1.941, 7.787, -7.428], [1.946, 1.088, -7.44], [7.693, 4.442, -5.104], [5.77, 7.773, -5.104], [9.616, 1.11, -5.104], [0.0, 4.442, -5.104], [-1.923, 7.773, -5.104], [1.923, 1.11, -5.104], [3.846, 4.442, -5.104], [1.923, 7.773, -5.104], [5.77, 1.11, -5.104], [-1.923, 5.552, -4.318], [-3.846, 8.883, -4.318], [0.0, 2.221, -4.318], [1.923, 5.552, -4.318], [0.0, 8.883, -4.318], [3.846, 2.221, -4.318], [5.77, 5.552, -4.318], [3.846, 8.883, -4.318], [7.693, 2.221, -4.318], [-1.923, 5.552, -1.963], [-3.846, 8.883, -1.963], [0.0, 2.221, -1.963], [1.923, 5.552, -1.963], [0.0, 8.883, -1.963], [3.846, 2.221, -1.963], [5.77, 5.552, -1.963], [3.846, 8.883, -1.963], [7.693, 2.221, -1.963], [0.0, 6.662, -1.178], [-1.923, 9.993, -1.178], [1.923, 3.331, -1.178], [3.846, 6.662, -1.178], [1.923, 9.993, -1.178], [5.77, 3.331, -1.178], [-3.846, 6.662, -1.178], [0.0, 0.0, -1.178], [-1.923, 3.331, -1.178], [0.0, 6.662, 1.178], [-1.923, 9.993, 1.178], [1.923, 3.331, 1.178], [3.846, 6.662, 1.178], [1.923, 9.993, 1.178], [5.77, 3.331, 1.178], [-3.846, 6.662, 1.178], [5.77, 9.993, 1.178], [-1.923, 3.331, 1.178], [1.923, 7.773, 1.963], [5.77, 1.11, 1.963], [3.846, 4.442, 1.963], [5.77, 7.773, 1.963], [9.616, 1.11, 1.963], [7.693, 4.442, 1.963], [-1.923, 7.773, 1.963], [1.923, 1.11, 1.963], [0.0, 4.442, 1.963], [1.923, 7.773, 4.318], [5.77, 1.11, 4.318], [3.846, 4.442, 4.318], [5.77, 7.773, 4.318], [9.616, 1.11, 4.318], [7.693, 4.442, 4.318], [-1.923, 7.773, 4.318], [1.923, 1.11, 4.318], [0.0, 4.442, 4.318], [3.846, 8.883, 5.104], [7.693, 2.221, 5.104], [5.77, 5.552, 5.104], [-3.846, 8.883, 5.104], [0.0, 2.221, 5.104], [-1.923, 5.552, 5.104], [0.0, 8.883, 5.104], [3.846, 2.221, 5.104], [1.923, 5.552, 5.104], [1.893, 5.528, 7.427], [-1.92, 5.545, 7.432], [0.008, 2.18, 7.435], [3.891, 2.256, 7.495], [3.796, 8.867, 7.448], [-3.737, 8.921, 7.459], [-0.011, 8.864, 7.469], [5.78, 5.58, 7.53], [1.888, 3.323, 8.257], [-0.008, 6.608, 8.255], [3.785, 6.647, 8.272], [-5.761, 9.94, 8.254], [-1.893, 3.315, 8.22], [-3.8, 6.694, 8.292], [5.82, 3.369, 8.436], [3.965, 0.087, 8.478], [1.886, 9.986, 8.325], [7.664, 2.219, 7.465], [3.516, 9.061, 10.12], [-3.622, 9.009, 10.019], [5.66, 5.472, 10.547], [-1.318, 3.685, 10.498], [1.233, 3.587, 10.538], [0.005, 5.963, 10.549], [4.352, 3.295, 10.633], [1.164, 8.89, 10.603], [-1.366, 8.553, 10.631], [-5.803, 9.796, 10.596], [2.865, 1.223, 10.621], [3.641, 6.625, 10.629], [-3.748, 6.599, 10.674], [5.488, 0.92, 10.645], [8.935, 1.359, 10.557], [7.021, 3.048, 10.657], [5.703, 7.686, 12.138], [-0.121, 2.649, 12.446], [7.09, 5.023, 12.422], [1.515, 5.216, 12.419], [-1.63, 5.282, 12.374], [7.214, 0.471, 12.482], [2.677, 7.893, 12.396], [4.189, 5.121, 12.533], [2.744, 2.723, 12.498], [-0.046, 7.63, 12.449], [1.368, 0.236, 12.47], [-2.899, 7.824, 12.556], [8.734, 2.78, 12.458], [4.084, 0.163, 12.565], [10.075, 0.209, 12.486], [5.639, 2.588, 12.619], [1.42, 6.873, 13.577], [5.742, 9.245, 13.541], [-1.486, 6.873, 13.601], [5.688, 4.348, 13.652], [1.32, 1.895, 13.627], [8.603, 4.389, 13.605], [2.809, 9.436, 13.607], [4.203, 1.84, 13.699], [5.745, 6.104, 14.665], [-4.298, 8.495, 14.648], [1.392, 3.62, 14.688], [2.898, 6.027, 14.67], [-0.025, 6.095, 14.729], [-1.47, 8.588, 14.708], [-1.42, 3.505, 14.666], [4.27, 8.564, 14.681], [-0.033, 0.946, 14.736], [1.428, 8.524, 14.748], [8.606, 1.111, 14.702], [-2.861, 6.009, 14.757], [5.753, 1.003, 14.753], [7.174, 3.596, 14.774], [4.314, 3.502, 14.81], [2.768, 1.104, 14.801], [7.17, 6.858, 15.829], [10.061, 1.866, 15.837], [-0.046, 9.354, 15.878], [2.826, 4.383, 15.855], [7.156, 1.874, 15.867], [4.287, 6.869, 15.821], [-0.053, 4.375, 15.833], [-2.935, 9.351, 15.856], [5.656, 2.717, 16.958], [2.785, 7.723, 16.926], [-1.546, 5.222, 16.93], [1.336, 0.214, 16.946], [7.152, 5.131, 16.926], [10.043, 0.137, 16.933], [-0.048, 7.626, 16.939], [2.819, 2.647, 16.954], [8.61, 2.636, 17.011], [5.719, 7.639, 16.982], [1.381, 5.143, 17.009], [4.266, 0.125, 17.034], [4.22, 5.238, 17.011], [7.11, 0.231, 17.028], [-2.999, 7.708, 17.014], [-0.098, 2.726, 17.0], [8.605, 4.364, 18.092], [5.721, 9.35, 18.094], [1.401, 6.865, 18.1], [4.271, 1.86, 18.112], [5.714, 4.371, 18.098], [2.839, 9.358, 18.097], [-1.487, 6.862, 18.098], [1.385, 1.867, 18.103], [5.728, 6.096, 19.18], [8.61, 1.091, 19.181], [-1.479, 8.581, 19.201], [1.397, 3.6, 19.189], [-1.43, 3.509, 19.176], [-4.313, 8.504, 19.186], [2.888, 6.009, 19.187], [5.767, 0.998, 19.197], [-2.872, 6.005, 19.256], [0.005, 1.001, 19.255], [1.454, 8.503, 19.266], [4.326, 3.51, 19.261], [7.166, 3.594, 19.252], [4.287, 8.586, 19.255], [-0.036, 6.094, 19.266], [2.832, 1.093, 19.27], [7.168, 6.867, 20.34], [10.052, 1.86, 20.336], [-0.043, 9.347, 20.365], [2.828, 4.363, 20.353], [7.155, 1.861, 20.336], [4.272, 6.868, 20.347], [-0.044, 4.368, 20.352], [-2.929, 9.361, 20.356], [5.649, 2.717, 21.416], [2.771, 7.71, 21.457], [-1.524, 5.242, 21.43], [1.339, 0.221, 21.439], [7.164, 5.141, 21.406], [10.043, 0.134, 21.428], [-0.044, 7.632, 21.476], [2.819, 2.627, 21.439], [8.596, 2.635, 21.474], [5.715, 7.627, 21.5], [1.387, 5.133, 21.54], [4.275, 0.13, 21.525], [4.205, 5.232, 21.501], [7.102, 0.225, 21.518], [-2.975, 7.71, 21.509], [-0.101, 2.715, 21.501], [8.633, 4.361, 22.546], [5.73, 9.341, 22.596], [1.39, 6.871, 22.653], [4.268, 1.862, 22.593], [5.712, 4.366, 22.54], [2.842, 9.359, 22.601], [-1.484, 6.864, 22.636], [1.383, 1.86, 22.607]]}}, {"contact_face": "(101)", "contact_strains_percent": [0.6, -1.1], "area_angstrom2": 76.9, "formula": "C35Si85V74", "electron_barrier_eV": 0.45, "hole_barrier_eV": 0.67, "interface_energy_J_per_m2": 1.32, "rough_electron_barriers_at_the_semiconductors_upper_and_lower_faces_from_the_field_in_its_middle_eV": [0.35, 0.56], "depth_of_the_deepest_atom_whose_bonding_differs_from_the_bulks_angstrom": 3.9, "k_mesh": [4, 2, 1], "largest_force_eV_per_angstrom": 0.1, "relaxation_settled": true, "thickest_mixed_layer_angstrom": 0.8, "contact_atoms": 109, "contact_atoms_over_3.6_angstrom_from_the_semiconductors": 66, "structure_from_the_learned_potential": {"lattice_angstrom": [[0.0, 6.662, 0.0], [-11.539, 0.0, 0.0], [-5.502, -2.443, 37.083]], "species": ["V", "V", "V", "V", "C", "C", "C", "C", "V", "V", "V", "V", "V", "V", "V", "V", "C", "C", "C", "V", "V", "V", "V", "Si", "Si", "Si", "Si", "Si", "V", "Si", "Si", "Si", "Si", "Si", "Si", "Si", "Si", "Si", "Si", "Si", "Si", "Si", "Si", "Si", "Si", "Si", "Si", "Si", "Si", "Si", "Si", "Si", "Si", "Si", "Si", "Si", "Si", "Si", "Si", "Si", "Si", "Si", "Si", "Si", "Si", "Si", "Si", "Si", "Si", "Si", "Si", "Si", "Si", "Si", "Si", "Si", "Si", "Si", "Si", "Si", "Si", "Si", "Si", "Si", "Si", "Si", "Si", "Si", "Si", "Si", "Si", "Si", "Si", "Si", "Si", "Si", "Si", "Si", "Si", "Si", "Si", "Si", "V", "Si", "Si", "Si", "Si", "Si", "Si", "Si", "V", "V", "V", "V", "C", "C", "C", "C", "V", "V", "V", "V", "V", "V", "V", "V", "C", "C", "C", "C", "V", "V", "V", "V", "V", "V", "V", "V", "C", "C", "C", "C", "V", "V", "V", "V", "V", "V", "V", "V", "C", "C", "C", "C", "V", "V", "V", "V", "V", "V", "V", "V", "C", "C", "C", "C", "V", "V", "V", "V", "V", "V", "V", "V", "C", "C", "C", "C", "V", "V", "V", "V", "V", "V", "V", "V", "C", "C", "C", "C", "V", "V", "V", "V"], "cartesian_positions_angstrom": [[-5.844, 3.1, -13.799], [-0.086, 3.099, -13.772], [-8.748, 3.049, -13.69], [-2.975, 3.026, -13.669], [-7.228, 1.69, -13.523], [-1.472, 1.656, -13.498], [-8.7, 5.023, -13.49], [-2.861, 5.006, -13.45], [-8.682, 0.324, -13.352], [-0.079, 0.217, -13.242], [-5.847, 0.254, -13.251], [-2.977, 0.31, -13.247], [-7.276, 4.9, -12.076], [-4.296, 4.879, -12.016], [-1.356, 4.926, -12.008], [-10.151, 4.948, -12.009], [-5.791, 3.479, -11.852], [-4.428, 0.186, -11.785], [-11.507, 3.452, -11.776], [-10.12, 1.929, -11.726], [-4.32, 2.142, -11.595], [-7.174, 2.045, -11.585], [-1.326, 1.986, -11.572], [-8.494, 0.062, -10.776], [-11.444, 0.036, -10.638], [-2.907, 0.042, -10.62], [-8.778, 3.582, -10.531], [-2.756, 3.651, -10.476], [-5.924, 0.049, -10.457], [-5.876, 4.242, -10.149], [-7.727, 6.628, -8.379], [-3.798, 6.648, -8.337], [-9.573, 3.352, -8.282], [0.004, 0.026, -8.266], [-1.948, 3.358, -8.254], [-5.772, 3.369, -8.046], [-5.776, 1.086, -7.562], [-11.527, 4.456, -7.51], [-9.592, 1.132, -7.486], [-1.928, 1.137, -7.465], [-3.82, 4.478, -7.41], [-7.723, 4.477, -7.404], [-5.77, 1.11, -5.104], [-7.693, 4.442, -5.104], [-1.923, 1.11, -5.104], [-3.846, 4.442, -5.104], [-9.616, 1.11, -5.104], [0.0, 4.442, -5.104], [-3.846, 2.221, -4.318], [-5.77, 5.552, -4.318], [0.0, 2.221, -4.318], [-1.923, 5.552, -4.318], [-7.693, 2.221, -4.318], [-9.616, 5.552, -4.318], [-3.846, 2.221, -1.963], [-5.77, 5.552, -1.963], [0.0, 2.221, -1.963], [-1.923, 5.552, -1.963], [-7.693, 2.221, -1.963], [-9.616, 5.552, -1.963], [-1.923, 3.331, -1.178], [-3.846, 6.662, -1.178], [-9.616, 3.331, -1.178], [0.0, 6.662, -1.178], [-5.77, 3.331, -1.178], [-7.693, 6.662, -1.178], [-1.923, 3.331, 1.178], [-3.846, 6.662, 1.178], [-9.616, 3.331, 1.178], [0.0, 6.662, 1.178], [-5.77, 3.331, 1.178], [-7.693, 6.662, 1.178], [0.0, 4.442, 1.963], [-1.923, 1.11, 1.963], [-7.693, 4.442, 1.963], [-9.616, 1.11, 1.963], [-3.846, 4.442, 1.963], [-5.77, 1.11, 1.963], [0.0, 4.442, 4.318], [-1.923, 1.11, 4.318], [-7.693, 4.442, 4.318], [-9.616, 1.11, 4.318], [-3.846, 4.442, 4.318], [-5.77, 1.11, 4.318], [-9.616, 5.552, 5.104], [0.0, 2.221, 5.104], [-5.77, 5.552, 5.104], [-7.693, 2.221, 5.104], [-1.923, 5.552, 5.104], [-3.846, 2.221, 5.104], [-9.552, 5.48, 7.42], [-5.723, 5.586, 7.434], [-3.875, 2.256, 7.456], [-7.705, 2.252, 7.472], [-11.553, 2.274, 7.51], [-2.021, 5.581, 7.491], [-11.504, 6.626, 7.98], [-7.68, 0.009, 8.22], [-5.778, 3.375, 8.29], [-2.007, 3.354, 8.294], [-9.589, 3.324, 8.398], [-3.884, 0.139, 8.504], [-5.874, 5.728, 9.902], [-0.198, 6.076, 10.165], [-8.287, 6.151, 10.466], [-2.539, 6.178, 10.562], [-8.426, 3.167, 10.636], [-2.398, 3.146, 10.64], [-11.262, 3.09, 10.678], [-5.718, 3.252, 10.663], [-4.156, 1.097, 11.296], [-6.926, 1.228, 11.562], [-9.77, 1.06, 11.64], [-1.103, 1.236, 11.658], [-4.057, 3.016, 11.624], [-5.538, 6.364, 11.746], [-11.256, 6.379, 11.918], [-9.821, 2.99, 11.931], [-4.048, 4.945, 11.999], [-9.79, 4.966, 12.062], [-1.102, 4.836, 12.105], [-6.935, 4.918, 12.112], [-5.539, 2.944, 13.237], [-2.74, 2.849, 13.256], [-11.323, 2.937, 13.312], [-8.443, 2.894, 13.367], [-2.624, 4.807, 13.473], [-6.95, 1.526, 13.51], [-8.398, 4.862, 13.535], [-1.223, 1.524, 13.57], [-2.7, 0.12, 13.662], [-8.467, 0.176, 13.731], [-5.553, 0.114, 13.712], [-11.366, 0.102, 13.847], [-6.914, 4.779, 14.929], [-1.168, 4.77, 14.931], [-4.034, 4.721, 14.915], [-9.813, 4.741, 14.965], [-4.094, 6.685, 15.141], [-9.862, 6.7, 15.206], [-5.518, 3.361, 15.188], [-11.296, 3.367, 15.238], [-4.037, 1.984, 15.405], [-9.805, 1.999, 15.457], [-6.912, 1.941, 15.462], [-1.166, 1.958, 15.488], [-5.566, 6.608, 16.577], [-11.347, 6.606, 16.612], [-8.454, 6.569, 16.636], [-2.697, 6.562, 16.607], [-8.387, 1.871, 16.879], [-2.64, 1.864, 16.868], [-6.973, 5.199, 16.872], [-1.22, 5.202, 16.878], [-8.456, 3.835, 17.113], [-2.697, 3.832, 17.108], [-5.568, 3.793, 17.135], [-11.349, 3.801, 17.164], [-6.924, 1.779, 18.284], [-1.164, 1.78, 18.283], [-4.041, 1.738, 18.306], [-9.806, 1.741, 18.316], [-4.103, 3.704, 18.549], [-9.865, 3.705, 18.557], [-5.519, 0.373, 18.543], [-11.29, 0.377, 18.558], [-4.043, 5.671, 18.788], [-9.808, 5.671, 18.798], [-6.923, 5.634, 18.819], [-1.164, 5.641, 18.823], [-5.576, 3.619, 19.959], [-11.342, 3.615, 19.96], [-8.455, 3.579, 19.992], [-2.693, 3.586, 19.985], [-8.393, 5.544, 20.231], [-2.637, 5.549, 20.231], [-6.979, 2.211, 20.238], [-1.215, 2.216, 20.234], [-8.456, 0.847, 20.478], [-2.696, 0.851, 20.474], [-5.572, 0.808, 20.5], [-11.339, 0.817, 20.504], [-6.931, 5.458, 21.645], [-1.149, 5.474, 21.618], [-4.037, 5.422, 21.691], [-9.802, 5.417, 21.669], [-4.101, 0.724, 21.919], [-9.854, 0.72, 21.917], [-5.526, 4.05, 21.896], [-11.286, 4.047, 21.894], [-4.053, 2.686, 22.166], [-9.798, 2.684, 22.18], [-6.928, 2.639, 22.197], [-1.159, 2.645, 22.184]]}, "structure_relaxed_in_r2scan": {"lattice_angstrom": [[0.0, 6.662, 0.0], [-11.539, 0.0, 0.0], [-5.48, -2.403, 37.103]], "species": ["V", "V", "V", "V", "C", "C", "C", "C", "V", "V", "V", "V", "V", "V", "V", "V", "C", "C", "C", "V", "V", "V", "V", "Si", "Si", "Si", "Si", "Si", "V", "Si", "Si", "Si", "Si", "Si", "Si", "Si", "Si", "Si", "Si", "Si", "Si", "Si", "Si", "Si", "Si", "Si", "Si", "Si", "Si", "Si", "Si", "Si", "Si", "Si", "Si", "Si", "Si", "Si", "Si", "Si", "Si", "Si", "Si", "Si", "Si", "Si", "Si", "Si", "Si", "Si", "Si", "Si", "Si", "Si", "Si", "Si", "Si", "Si", "Si", "Si", "Si", "Si", "Si", "Si", "Si", "Si", "Si", "Si", "Si", "Si", "Si", "Si", "Si", "Si", "Si", "Si", "Si", "Si", "Si", "Si", "Si", "Si", "V", "Si", "Si", "Si", "Si", "Si", "Si", "Si", "V", "V", "V", "V", "C", "C", "C", "C", "V", "V", "V", "V", "V", "V", "V", "V", "C", "C", "C", "C", "V", "V", "V", "V", "V", "V", "V", "V", "C", "C", "C", "C", "V", "V", "V", "V", "V", "V", "V", "V", "C", "C", "C", "C", "V", "V", "V", "V", "V", "V", "V", "V", "C", "C", "C", "C", "V", "V", "V", "V", "V", "V", "V", "V", "C", "C", "C", "C", "V", "V", "V", "V", "V", "V", "V", "V", "C", "C", "C", "C", "V", "V", "V", "V"], "cartesian_positions_angstrom": [[-5.89, 3.098, -13.819], [-0.125, 3.081, -13.791], [-8.779, 3.04, -13.733], [-3.014, 3.012, -13.691], [-7.265, 1.68, -13.543], [-1.512, 1.644, -13.52], [-8.763, 5.006, -13.5], [-2.93, 4.993, -13.458], [-8.731, 0.314, -13.389], [-0.113, 0.202, -13.255], [-5.89, 0.225, -13.257], [-3.026, 0.306, -13.252], [-7.321, 4.88, -12.077], [-4.342, 4.852, -12.019], [-1.422, 4.925, -12.02], [-10.225, 4.932, -12.035], [-5.836, 3.438, -11.877], [-4.472, 0.172, -11.774], [-11.564, 3.426, -11.777], [-10.182, 1.853, -11.802], [-4.334, 2.139, -11.645], [-7.251, 2.039, -11.608], [-1.382, 1.96, -11.584], [-8.625, 0.041, -10.812], [-11.529, 0.012, -10.645], [-2.949, 0.037, -10.62], [-8.879, 3.552, -10.552], [-2.806, 3.64, -10.472], [-6.119, -0.034, -10.625], [-5.955, 4.146, -10.159], [-7.681, 6.609, -8.402], [-3.774, 6.647, -8.333], [-9.555, 3.359, -8.281], [0.014, 0.031, -8.274], [-1.955, 3.359, -8.259], [-5.769, 3.322, -8.041], [-5.757, 1.049, -7.534], [-11.524, 4.46, -7.514], [-9.565, 1.115, -7.504], [-1.909, 1.13, -7.461], [-3.828, 4.473, -7.411], [-7.701, 4.473, -7.393], [-5.77, 1.11, -5.104], [-7.693, 4.442, -5.104], [-1.923, 1.11, -5.104], [-3.846, 4.442, -5.104], [-9.616, 1.11, -5.104], [0.0, 4.442, -5.104], [-3.846, 2.221, -4.318], [-5.77, 5.552, -4.318], [0.0, 2.221, -4.318], [-1.923, 5.552, -4.318], [-7.693, 2.221, -4.318], [-9.616, 5.552, -4.318], [-3.846, 2.221, -1.963], [-5.77, 5.552, -1.963], [0.0, 2.221, -1.963], [-1.923, 5.552, -1.963], [-7.693, 2.221, -1.963], [-9.616, 5.552, -1.963], [-1.923, 3.331, -1.178], [-3.846, 6.662, -1.178], [-9.616, 3.331, -1.178], [0.0, 6.662, -1.178], [-5.77, 3.331, -1.178], [-7.693, 6.662, -1.178], [-1.923, 3.331, 1.178], [-3.846, 6.662, 1.178], [-9.616, 3.331, 1.178], [0.0, 6.662, 1.178], [-5.77, 3.331, 1.178], [-7.693, 6.662, 1.178], [0.0, 4.442, 1.963], [-1.923, 1.11, 1.963], [-7.693, 4.442, 1.963], [-9.616, 1.11, 1.963], [-3.846, 4.442, 1.963], [-5.77, 1.11, 1.963], [0.0, 4.442, 4.318], [-1.923, 1.11, 4.318], [-7.693, 4.442, 4.318], [-9.616, 1.11, 4.318], [-3.846, 4.442, 4.318], [-5.77, 1.11, 4.318], [-9.616, 5.552, 5.104], [0.0, 2.221, 5.104], [-5.77, 5.552, 5.104], [-7.693, 2.221, 5.104], [-1.923, 5.552, 5.104], [-3.846, 2.221, 5.104], [-9.511, 5.462, 7.407], [-5.679, 5.489, 7.435], [-3.834, 2.201, 7.466], [-7.649, 2.206, 7.468], [-11.497, 2.257, 7.559], [-1.901, 5.498, 7.415], [-11.461, 6.603, 8.093], [-7.641, -0.042, 8.249], [-5.724, 3.31, 8.323], [-1.979, 3.319, 8.328], [-9.495, 3.309, 8.411], [-3.749, -0.021, 8.314], [-5.722, 5.769, 9.974], [0.149, 5.683, 10.203], [-8.283, 6.187, 10.476], [-2.806, 6.179, 10.486], [-8.439, 3.213, 10.655], [-2.445, 3.261, 10.703], [-11.433, 3.208, 10.811], [-5.718, 3.306, 10.724], [-4.128, 1.146, 11.672], [-6.957, 1.304, 11.612], [-9.785, 1.106, 11.726], [-1.168, 1.203, 11.599], [-4.069, 3.077, 11.727], [-5.597, 6.451, 11.821], [-11.304, 6.434, 11.892], [-9.862, 3.059, 11.886], [-4.141, 4.993, 12.123], [-9.796, 5.03, 12.106], [-1.237, 4.992, 12.148], [-6.972, 4.973, 12.143], [-5.565, 2.999, 13.298], [-2.738, 2.92, 13.333], [-11.375, 3.011, 13.315], [-8.489, 2.922, 13.402], [-2.687, 4.898, 13.542], [-6.983, 1.578, 13.555], [-8.431, 4.902, 13.568], [-1.23, 1.565, 13.527], [-2.762, 0.216, 13.736], [-8.509, 0.231, 13.758], [-5.615, 0.143, 13.794], [-11.397, 0.129, 13.834], [-6.946, 4.816, 14.949], [-1.202, 4.816, 14.953], [-4.062, 4.767, 14.994], [-9.84, 4.766, 15.011], [-4.13, 6.738, 15.205], [-9.892, 6.739, 15.217], [-5.554, 3.394, 15.238], [-11.338, 3.4, 15.249], [-4.045, 2.048, 15.441], [-9.828, 2.043, 15.454], [-6.942, 1.973, 15.504], [-1.191, 1.982, 15.489], [-5.601, 6.648, 16.619], [-11.38, 6.649, 16.614], [-8.492, 6.588, 16.667], [-2.731, 6.594, 16.661], [-8.429, 1.899, 16.897], [-2.666, 1.904, 16.897], [-6.994, 5.231, 16.903], [-1.238, 5.239, 16.904], [-8.493, 3.874, 17.12], [-2.73, 3.878, 17.125], [-5.599, 3.816, 17.182], [-11.379, 3.824, 17.188], [-6.941, 1.822, 18.298], [-1.178, 1.824, 18.296], [-4.052, 1.766, 18.355], [-9.82, 1.76, 18.346], [-4.112, 3.741, 18.579], [-9.88, 3.736, 18.57], [-5.552, 0.408, 18.577], [-11.319, 0.408, 18.573], [-4.053, 5.719, 18.798], [-9.822, 5.711, 18.798], [-6.944, 5.655, 18.851], [-1.175, 5.66, 18.854], [-5.604, 3.66, 19.971], [-11.367, 3.652, 19.965], [-8.49, 3.595, 20.025], [-2.723, 3.61, 20.031], [-8.432, 5.572, 20.248], [-2.67, 5.583, 20.252], [-6.993, 2.247, 20.257], [-1.224, 2.248, 20.25], [-8.486, 0.884, 20.482], [-2.72, 0.898, 20.475], [-5.602, 0.83, 20.535], [-11.361, 0.835, 20.531], [-6.954, 5.494, 21.65], [-1.159, 5.508, 21.614], [-4.054, 5.446, 21.714], [-9.81, 5.436, 21.707], [-4.113, 0.762, 21.927], [-9.863, 0.75, 21.931], [-5.556, 4.088, 21.901], [-11.309, 4.074, 21.908], [-4.057, 2.733, 22.152], [-9.806, 2.725, 22.168], [-6.949, 2.666, 22.227], [-1.177, 2.665, 22.211]]}}, {"contact_face": "(101)", "contact_strains_percent": [0.6, -1.1], "area_angstrom2": 76.9, "formula": "C31Si83V67", "electron_barrier_eV": 0.42, "hole_barrier_eV": 0.7, "interface_energy_J_per_m2": 1.38, "rough_electron_barriers_at_the_semiconductors_upper_and_lower_faces_from_the_field_in_its_middle_eV": [0.54, 0.3], "depth_of_the_deepest_atom_whose_bonding_differs_from_the_bulks_angstrom": 4.0, "k_mesh": [4, 2, 1], "largest_force_eV_per_angstrom": 0.118, "relaxation_settled": true, "thickest_mixed_layer_angstrom": 0.8, "contact_atoms": 98, "contact_atoms_over_3.6_angstrom_from_the_semiconductors": 54, "structure_from_the_learned_potential": {"lattice_angstrom": [[0.0, 6.662, 0.0], [-11.539, 0.0, 0.0], [-2.745, -1.686, 35.045]], "species": ["V", "V", "V", "V", "C", "C", "C", "C", "V", "V", "V", "V", "V", "V", "V", "V", "C", "C", "C", "C", "V", "V", "V", "V", "Si", "Si", "Si", "V", "Si", "Si", "Si", "V", "Si", "Si", "Si", "Si", "Si", "Si", "Si", "Si", "Si", "Si", "Si", "Si", "Si", "Si", "Si", "Si", "Si", "Si", "Si", "Si", "Si", "Si", "Si", "Si", "Si", "Si", "Si", "Si", "Si", "Si", "Si", "Si", "Si", "Si", "Si", "Si", "Si", "Si", "Si", "Si", "Si", "Si", "Si", "Si", "Si", "Si", "Si", "Si", "Si", "Si", "Si", "Si", "Si", "Si", "Si", "Si", "Si", "Si", "Si", "Si", "Si", "Si", "Si", "Si", "Si", "Si", "Si", "Si", "Si", "Si", "Si", "Si", "V", "Si", "Si", "Si", "Si", "Si", "V", "V", "V", "V", "C", "C", "C", "V", "V", "V", "V", "V", "V", "V", "V", "C", "C", "C", "C", "V", "V", "V", "V", "V", "V", "V", "V", "C", "C", "C", "C", "V", "V", "V", "V", "V", "V", "V", "V", "C", "C", "C", "C", "V", "V", "V", "V", "V", "V", "V", "V", "C", "C", "C", "C", "V", "V", "V", "V", "V", "V", "V", "V", "C", "C", "C", "C", "V", "V", "V", "V"], "cartesian_positions_angstrom": [[-9.712, 0.601, -13.886], [-3.898, 0.589, -13.856], [-6.8, 0.641, -13.775], [-1.041, 0.649, -13.775], [-11.085, 2.041, -13.609], [-0.938, 5.332, -13.554], [-6.735, 5.334, -13.537], [-5.305, 1.993, -13.543], [-1.063, 3.363, -13.364], [-6.794, 3.361, -13.316], [-9.655, 3.451, -13.313], [-3.933, 3.428, -13.308], [-5.289, 5.471, -12.109], [-11.01, 5.354, -12.11], [-8.185, 5.436, -12.094], [-2.301, 5.453, -12.054], [-9.658, 0.197, -11.994], [-2.502, 3.463, -11.897], [-3.806, 0.192, -11.901], [-8.099, 3.534, -11.68], [-8.216, 1.613, -11.679], [-11.007, 1.745, -11.663], [-2.317, 1.507, -11.653], [-5.221, 1.561, -11.61], [-6.355, 3.618, -10.796], [-1.021, 3.587, -10.698], [-9.702, 3.681, -10.656], [-3.864, 3.637, -10.458], [-0.705, 6.658, -10.454], [-6.89, 6.676, -10.442], [-3.822, 6.087, -10.203], [-9.609, 6.691, -10.082], [-5.794, 3.409, -8.4], [-1.925, 3.402, -8.387], [-9.6, 3.46, -8.296], [-7.637, 6.66, -8.192], [-0.035, 6.652, -8.183], [-3.838, 0.136, -8.042], [-9.609, 1.204, -7.549], [-3.859, 4.513, -7.502], [-0.022, 4.454, -7.442], [-5.801, 1.245, -7.439], [-1.878, 1.235, -7.435], [-7.664, 4.473, -7.432], [-5.77, 1.11, -5.104], [-7.693, 4.442, -5.104], [-1.923, 1.11, -5.104], [-3.846, 4.442, -5.104], [-9.616, 1.11, -5.104], [0.0, 4.442, -5.104], [-3.846, 2.221, -4.318], [-5.77, 5.552, -4.318], [0.0, 2.221, -4.318], [-1.923, 5.552, -4.318], [-7.693, 2.221, -4.318], [-9.616, 5.552, -4.318], [-3.846, 2.221, -1.963], [-5.77, 5.552, -1.963], [0.0, 2.221, -1.963], [-1.923, 5.552, -1.963], [-7.693, 2.221, -1.963], [-9.616, 5.552, -1.963], [-1.923, 3.331, -1.178], [-3.846, 6.662, -1.178], [-9.616, 3.331, -1.178], [0.0, 6.662, -1.178], [-5.77, 3.331, -1.178], [-7.693, 6.662, -1.178], [-1.923, 3.331, 1.178], [-3.846, 6.662, 1.178], [-9.616, 3.331, 1.178], [0.0, 6.662, 1.178], [-5.77, 3.331, 1.178], [-7.693, 6.662, 1.178], [0.0, 4.442, 1.963], [-1.923, 1.11, 1.963], [-7.693, 4.442, 1.963], [-9.616, 1.11, 1.963], [-3.846, 4.442, 1.963], [-5.77, 1.11, 1.963], [0.0, 4.442, 4.318], [-1.923, 1.11, 4.318], [-7.693, 4.442, 4.318], [-9.616, 1.11, 4.318], [-3.846, 4.442, 4.318], [-5.77, 1.11, 4.318], [-9.616, 5.552, 5.104], [0.0, 2.221, 5.104], [-5.77, 5.552, 5.104], [-7.693, 2.221, 5.104], [-1.923, 5.552, 5.104], [-3.846, 2.221, 5.104], [-11.53, 2.252, 7.445], [-1.967, 5.496, 7.355], [-3.856, 2.142, 7.556], [-9.601, 5.547, 7.465], [-7.732, 2.275, 7.45], [-5.795, 5.544, 7.524], [-3.858, -0.088, 8.46], [-11.516, 0.029, 8.268], [-5.79, 3.289, 8.387], [-1.921, 3.15, 8.515], [-9.631, 3.345, 8.388], [-7.725, 0.084, 8.295], [-1.85, 5.411, 9.617], [0.506, 5.01, 10.112], [-5.299, 4.766, 10.253], [-2.155, 1.146, 10.336], [-10.788, 1.141, 10.414], [-8.325, 1.112, 10.402], [-9.561, 3.293, 10.97], [-0.85, 3.196, 11.117], [-6.852, 3.144, 11.102], [-3.553, 3.283, 11.012], [-8.114, 4.61, 11.34], [-3.772, 1.412, 11.332], [-2.226, 4.736, 11.434], [-6.779, 6.053, 11.615], [-9.525, 5.958, 11.73], [-0.866, 6.176, 11.863], [-3.749, 6.107, 11.486], [-5.116, 1.478, 12.752], [0.665, 1.524, 12.946], [-2.26, 1.476, 12.855], [-8.023, 1.406, 12.854], [-6.605, 2.825, 13.027], [-0.826, 2.862, 13.094], [-5.198, 6.195, 12.969], [0.63, 6.224, 13.182], [-5.11, 4.216, 13.16], [0.647, 4.232, 13.351], [-8.026, 4.212, 13.35], [-2.228, 4.259, 13.334], [-0.883, 6.291, 14.532], [-6.64, 6.241, 14.451], [-3.789, 6.311, 14.45], [-9.517, 6.309, 14.565], [-3.73, 4.35, 14.698], [-9.474, 4.337, 14.778], [-2.305, 1.02, 14.785], [-8.029, 1.006, 14.782], [-3.782, 2.393, 14.983], [-9.526, 2.374, 15.02], [-0.882, 2.432, 15.054], [-6.632, 2.421, 14.992], [-2.251, 4.442, 16.152], [-7.994, 4.431, 16.168], [0.649, 4.471, 16.215], [-5.117, 4.477, 16.158], [-0.834, 5.844, 16.456], [-6.589, 5.835, 16.425], [0.593, 2.51, 16.457], [-5.185, 2.512, 16.421], [0.654, 0.549, 16.705], [-5.118, 0.546, 16.664], [-2.25, 0.585, 16.715], [-7.985, 0.582, 16.718], [-0.883, 2.61, 17.853], [-6.648, 2.598, 17.845], [-3.776, 2.645, 17.863], [-9.53, 2.635, 17.891], [-3.717, 0.677, 18.11], [-9.467, 0.671, 18.129], [-2.296, 4.007, 18.108], [-8.054, 4.003, 18.124], [-3.77, 5.373, 18.358], [-9.534, 5.367, 18.369], [-0.886, 5.407, 18.391], [-6.642, 5.4, 18.383], [-2.239, 0.776, 19.511], [-8.008, 0.75, 19.542], [0.656, 0.797, 19.569], [-5.127, 0.799, 19.546], [-0.825, 2.175, 19.788], [-6.606, 2.166, 19.792], [0.594, 5.495, 19.804], [-5.171, 5.495, 19.798], [0.659, 3.533, 20.056], [-5.12, 3.531, 20.055], [-2.243, 3.572, 20.058], [-8.006, 3.577, 20.081]]}, "structure_relaxed_in_r2scan": {"lattice_angstrom": [[0.0, 6.662, 0.0], [-11.539, 0.0, 0.0], [-2.748, -1.61, 35.072]], "species": ["V", "V", "V", "V", "C", "C", "C", "C", "V", "V", "V", "V", "V", "V", "V", "V", "C", "C", "C", "C", "V", "V", "V", "V", "Si", "Si", "Si", "V", "Si", "Si", "Si", "V", "Si", "Si", "Si", "Si", "Si", "Si", "Si", "Si", "Si", "Si", "Si", "Si", "Si", "Si", "Si", "Si", "Si", "Si", "Si", "Si", "Si", "Si", "Si", "Si", "Si", "Si", "Si", "Si", "Si", "Si", "Si", "Si", "Si", "Si", "Si", "Si", "Si", "Si", "Si", "Si", "Si", "Si", "Si", "Si", "Si", "Si", "Si", "Si", "Si", "Si", "Si", "Si", "Si", "Si", "Si", "Si", "Si", "Si", "Si", "Si", "Si", "Si", "Si", "Si", "Si", "Si", "Si", "Si", "Si", "Si", "Si", "Si", "V", "Si", "Si", "Si", "Si", "Si", "V", "V", "V", "V", "C", "C", "C", "V", "V", "V", "V", "V", "V", "V", "V", "C", "C", "C", "C", "V", "V", "V", "V", "V", "V", "V", "V", "C", "C", "C", "C", "V", "V", "V", "V", "V", "V", "V", "V", "C", "C", "C", "C", "V", "V", "V", "V", "V", "V", "V", "V", "C", "C", "C", "C", "V", "V", "V", "V", "V", "V", "V", "V", "C", "C", "C", "C", "V", "V", "V", "V"], "cartesian_positions_angstrom": [[-9.665, 0.526, -13.881], [-3.885, 0.508, -13.932], [-6.789, 0.576, -13.791], [-1.004, 0.585, -13.819], [-11.037, 1.966, -13.637], [-0.94, 5.26, -13.606], [-6.712, 5.27, -13.58], [-5.27, 1.926, -13.601], [-1.039, 3.278, -13.412], [-6.76, 3.296, -13.384], [-9.61, 3.39, -13.336], [-3.904, 3.374, -13.34], [-5.266, 5.39, -12.146], [-11.007, 5.303, -12.192], [-8.162, 5.371, -12.148], [-2.29, 5.39, -12.117], [-9.66, 0.149, -11.966], [-2.447, 3.386, -11.922], [-3.774, 0.142, -11.998], [-8.056, 3.454, -11.751], [-8.191, 1.526, -11.764], [-10.992, 1.707, -11.706], [-2.249, 1.413, -11.746], [-5.18, 1.494, -11.679], [-6.374, 3.518, -10.8], [-0.987, 3.511, -10.724], [-9.68, 3.722, -10.72], [-3.94, 3.598, -10.658], [-0.688, 6.574, -10.499], [-6.864, 6.614, -10.513], [-3.804, 6.141, -10.264], [-9.533, 6.4, -10.099], [-5.819, 3.431, -8.381], [-1.926, 3.426, -8.426], [-9.62, 3.448, -8.332], [-7.62, 6.674, -8.239], [-0.051, 6.668, -8.222], [-3.835, 0.111, -8.072], [-9.609, 1.191, -7.556], [-3.856, 4.49, -7.489], [-0.027, 4.468, -7.444], [-5.783, 1.238, -7.45], [-1.89, 1.246, -7.452], [-7.699, 4.483, -7.432], [-5.77, 1.11, -5.104], [-7.693, 4.442, -5.104], [-1.923, 1.11, -5.104], [-3.846, 4.442, -5.104], [-9.616, 1.11, -5.104], [0.0, 4.442, -5.104], [-3.846, 2.221, -4.318], [-5.77, 5.552, -4.318], [0.0, 2.221, -4.318], [-1.923, 5.552, -4.318], [-7.693, 2.221, -4.318], [-9.616, 5.552, -4.318], [-3.846, 2.221, -1.963], [-5.77, 5.552, -1.963], [0.0, 2.221, -1.963], [-1.923, 5.552, -1.963], [-7.693, 2.221, -1.963], [-9.616, 5.552, -1.963], [-1.923, 3.331, -1.178], [-3.846, 6.662, -1.178], [-9.616, 3.331, -1.178], [0.0, 6.662, -1.178], [-5.77, 3.331, -1.178], [-7.693, 6.662, -1.178], [-1.923, 3.331, 1.178], [-3.846, 6.662, 1.178], [-9.616, 3.331, 1.178], [0.0, 6.662, 1.178], [-5.77, 3.331, 1.178], [-7.693, 6.662, 1.178], [0.0, 4.442, 1.963], [-1.923, 1.11, 1.963], [-7.693, 4.442, 1.963], [-9.616, 1.11, 1.963], [-3.846, 4.442, 1.963], [-5.77, 1.11, 1.963], [0.0, 4.442, 4.318], [-1.923, 1.11, 4.318], [-7.693, 4.442, 4.318], [-9.616, 1.11, 4.318], [-3.846, 4.442, 4.318], [-5.77, 1.11, 4.318], [-9.616, 5.552, 5.104], [0.0, 2.221, 5.104], [-5.77, 5.552, 5.104], [-7.693, 2.221, 5.104], [-1.923, 5.552, 5.104], [-3.846, 2.221, 5.104], [-11.546, 2.243, 7.449], [-2.005, 5.449, 7.351], [-3.878, 2.175, 7.57], [-9.631, 5.54, 7.459], [-7.772, 2.268, 7.434], [-5.789, 5.527, 7.523], [-3.86, -0.079, 8.438], [-11.555, 0.009, 8.284], [-5.852, 3.268, 8.392], [-1.914, 3.155, 8.537], [-9.656, 3.343, 8.38], [-7.732, 0.056, 8.281], [-1.867, 5.431, 9.633], [0.503, 5.036, 10.119], [-5.197, 4.781, 10.242], [-2.14, 1.16, 10.34], [-10.756, 1.15, 10.418], [-8.197, 1.166, 10.387], [-9.529, 3.327, 10.946], [-0.832, 3.174, 11.141], [-6.815, 3.202, 11.094], [-3.529, 3.302, 11.161], [-8.076, 4.639, 11.368], [-3.765, 1.419, 11.349], [-2.162, 4.735, 11.469], [-6.706, 6.054, 11.657], [-9.473, 6.004, 11.741], [-0.837, 6.196, 11.899], [-3.678, 6.126, 11.536], [-5.071, 1.502, 12.791], [0.74, 1.552, 12.978], [-2.189, 1.472, 12.873], [-7.975, 1.402, 12.846], [-6.572, 2.841, 13.025], [-0.782, 2.872, 13.113], [-5.132, 6.203, 12.981], [0.683, 6.233, 13.198], [-5.045, 4.211, 13.152], [0.713, 4.227, 13.349], [-7.96, 4.239, 13.402], [-2.166, 4.297, 13.378], [-0.848, 6.286, 14.53], [-6.611, 6.233, 14.438], [-3.751, 6.33, 14.48], [-9.493, 6.324, 14.602], [-3.702, 4.358, 14.708], [-9.444, 4.347, 14.792], [-2.252, 1.036, 14.794], [-7.984, 1.018, 14.772], [-3.754, 2.391, 14.954], [-9.501, 2.372, 15.021], [-0.856, 2.468, 15.072], [-6.595, 2.435, 14.993], [-2.211, 4.44, 16.16], [-7.948, 4.425, 16.16], [0.7, 4.497, 16.244], [-5.072, 4.491, 16.168], [-0.808, 5.851, 16.466], [-6.562, 5.848, 16.42], [0.637, 2.522, 16.462], [-5.133, 2.517, 16.415], [0.699, 0.549, 16.688], [-5.067, 0.54, 16.636], [-2.2, 0.61, 16.73], [-7.946, 0.603, 16.725], [-0.859, 2.6, 17.846], [-6.617, 2.592, 17.83], [-3.755, 2.66, 17.879], [-9.509, 2.657, 17.905], [-3.694, 0.682, 18.109], [-9.446, 0.679, 18.125], [-2.254, 4.01, 18.116], [-8.009, 4.009, 18.116], [-3.745, 5.368, 18.337], [-9.51, 5.364, 18.349], [-0.858, 5.425, 18.409], [-6.617, 5.42, 18.385], [-2.197, 0.76, 19.503], [-7.97, 0.752, 19.517], [0.712, 0.821, 19.589], [-5.076, 0.813, 19.56], [-0.801, 2.171, 19.789], [-6.58, 2.17, 19.786], [0.637, 5.506, 19.805], [-5.127, 5.5, 19.784], [0.696, 3.532, 20.028], [-5.077, 3.524, 20.012], [-2.204, 3.582, 20.072], [-7.972, 3.59, 20.08]]}}, {"contact_face": "(010)", "contact_strains_percent": [1.7, -2.3], "area_angstrom2": 89.7, "formula": "C48Si112V98", "electron_barrier_eV": 0.4, "hole_barrier_eV": 0.72, "interface_energy_J_per_m2": 1.49, "depth_of_the_deepest_atom_whose_bonding_differs_from_the_bulks_angstrom": 3.9, "k_mesh": [4, 4, 1], "largest_force_eV_per_angstrom": 0.084, "relaxation_settled": true, "thickest_mixed_layer_angstrom": 0.3, "contact_atoms": 146, "contact_atoms_over_3.6_angstrom_from_the_semiconductors": 98, "structure_from_the_learned_potential": {"lattice_angstrom": [[-1.923, 9.993, 0.0], [-7.693, -6.662, 0.0], [0.981, -0.653, 42.227]], "species": ["V", "V", "V", "V", "V", "V", "V", "V", "C", "C", "C", "C", "C", "C", "V", "V", "V", "C", "V", "C", "V", "V", "V", "V", "V", "V", "V", "V", "C", "V", "V", "C", "V", "V", "C", "C", "Si", "Si", "Si", "Si", "Si", "Si", "Si", "V", "Si", "Si", "Si", "Si", "Si", "Si", "Si", "Si", "Si", "Si", "Si", "Si", "Si", "Si", "Si", "Si", "Si", "Si", "Si", "Si", "Si", "Si", "Si", "Si", "Si", "Si", "Si", "Si", "Si", "Si", "Si", "Si", "Si", "Si", "Si", "Si", "Si", "Si", "Si", "Si", "Si", "Si", "Si", "Si", "Si", "Si", "Si", "Si", "Si", "Si", "Si", "Si", "Si", "Si", "Si", "Si", "Si", "Si", "Si", "Si", "Si", "Si", "Si", "Si", "Si", "Si", "Si", "Si", "Si", "Si", "Si", "Si", "Si", "Si", "Si", "Si", "Si", "Si", "Si", "Si", "Si", "Si", "Si", "Si", "Si", "Si", "Si", "Si", "Si", "Si", "Si", "Si", "Si", "Si", "Si", "Si", "Si", "Si", "V", "Si", "Si", "Si", "Si", "Si", "Si", "Si", "C", "C", "C", "V", "C", "V", "V", "V", "V", "V", "V", "V", "V", "V", "V", "V", "V", "V", "C", "V", "C", "V", "C", "C", "C", "C", "C", "C", "V", "V", "V", "V", "V", "V", "V", "V", "V", "V", "V", "V", "V", "V", "V", "V", "C", "C", "C", "C", "C", "C", "C", "C", "V", "V", "V", "V", "V", "V", "V", "V", "V", "V", "V", "V", "V", "V", "V", "V", "C", "C", "C", "C", "C", "C", "C", "C", "V", "V", "V", "V", "V", "V", "V", "V", "V", "V", "V", "V", "V", "V", "V", "V", "C", "C", "C", "C", "C", "C", "C", "C", "V", "V", "V", "V", "V", "V", "V", "V"], "cartesian_positions_angstrom": [[-8.629, 1.972, -14.578], [-2.964, -1.806, -14.572], [-5.739, -1.349, -14.572], [-5.855, 1.514, -14.578], [-6.83, -5.129, -14.577], [-4.769, 5.301, -14.569], [-2.035, 4.85, -14.541], [-1.864, 1.971, -14.544], [-6.76, 5.082, -14.543], [-7.731, -1.581, -14.51], [-3.86, 1.738, -14.515], [-2.911, 8.411, -14.488], [-4.333, -1.547, -13.138], [-7.265, 1.717, -13.144], [-6.747, 3.654, -13.107], [-4.86, -3.49, -13.09], [-7.84, -0.192, -13.066], [-0.492, 1.751, -13.061], [-3.85, 3.141, -13.059], [-3.399, 5.074, -13.04], [-3.755, 0.374, -13.038], [-7.769, -2.953, -13.0], [-2.916, 7.018, -12.987], [-0.993, -0.203, -12.973], [-5.704, -1.251, -11.722], [-5.892, 1.41, -11.748], [-6.682, -5.132, -11.74], [-4.916, 5.296, -11.721], [-6.299, -3.177, -11.677], [-3.023, -1.861, -11.686], [-8.568, 2.011, -11.677], [-5.323, 3.334, -11.678], [-2.007, 4.776, -11.531], [-1.798, 2.033, -11.557], [-1.57, 6.772, -11.427], [-2.326, 0.049, -11.376], [-7.625, -0.28, -10.506], [-3.886, 2.958, -10.526], [-3.287, 6.692, -10.487], [-4.828, -3.316, -10.488], [-6.807, 3.516, -10.485], [-3.977, 0.34, -10.461], [-0.582, 0.143, -10.459], [-7.511, -2.791, -10.16], [-1.923, 3.334, -8.613], [-5.82, 3.366, -8.293], [-5.722, -3.36, -8.246], [-3.764, 6.685, -8.205], [-7.69, 0.009, -8.191], [-0.118, -0.002, -8.169], [-3.847, 0.048, -8.16], [-3.804, 4.432, -7.534], [-7.715, -2.235, -7.499], [-3.815, -2.201, -7.469], [-5.782, 1.147, -7.453], [-7.747, 4.428, -7.447], [-1.96, 1.222, -7.444], [-1.904, 7.789, -7.406], [-7.693, -2.221, -5.104], [-1.923, 7.773, -5.104], [-5.77, 1.11, -5.104], [-7.693, 4.442, -5.104], [-1.923, 1.11, -5.104], [-3.846, 4.442, -5.104], [-3.846, -2.221, -5.104], [-5.77, -1.11, -4.318], [-7.693, 2.221, -4.318], [-3.846, 2.221, -4.318], [-5.77, 5.552, -4.318], [-7.693, -4.442, -4.318], [-1.923, 5.552, -4.318], [-1.923, -1.11, -4.318], [-5.77, -1.11, -1.963], [-7.693, 2.221, -1.963], [-3.846, 2.221, -1.963], [-5.77, 5.552, -1.963], [-7.693, -4.442, -1.963], [-1.923, 5.552, -1.963], [-1.923, -1.11, -1.963], [-3.846, 0.0, -1.178], [-5.77, 3.331, -1.178], [-1.923, 3.331, -1.178], [-3.846, 6.662, -1.178], [-5.77, -3.331, -1.178], [-7.693, 0.0, -1.178], [-1.923, 9.993, -1.178], [-3.846, 0.0, 1.178], [-5.77, 3.331, 1.178], [-1.923, 3.331, 1.178], [-3.846, 6.662, 1.178], [-5.77, -3.331, 1.178], [-7.693, 0.0, 1.178], [-1.923, 9.993, 1.178], [-1.923, 1.11, 1.963], [-3.846, 4.442, 1.963], [-7.693, -2.221, 1.963], [-1.923, 7.773, 1.963], [-3.846, -2.221, 1.963], [-5.77, 1.11, 1.963], [-7.693, 4.442, 1.963], [-1.923, 1.11, 4.318], [-3.846, 4.442, 4.318], [-7.693, -2.221, 4.318], [-1.923, 7.773, 4.318], [-3.846, -2.221, 4.318], [-5.77, 1.11, 4.318], [-7.693, 4.442, 4.318], [-7.693, -4.442, 5.104], [-1.923, 5.552, 5.104], [-5.77, -1.11, 5.104], [-7.693, 2.221, 5.104], [-1.923, -1.11, 5.104], [-3.846, 2.221, 5.104], [-5.77, 5.552, 5.104], [-3.861, 2.202, 7.433], [-7.698, -4.468, 7.453], [-1.933, -1.121, 7.452], [-7.695, 2.219, 7.454], [-5.756, 5.567, 7.474], [-1.923, 5.579, 7.483], [-5.795, -1.1, 7.494], [-1.943, 3.325, 8.155], [-5.766, 3.329, 8.201], [-5.785, -3.34, 8.228], [-1.932, 9.952, 8.235], [-3.843, -0.01, 8.256], [-3.839, 6.689, 8.314], [-7.707, 0.039, 8.346], [-1.985, 3.315, 10.467], [-5.753, 3.312, 10.535], [-5.822, -3.372, 10.572], [-1.934, 9.892, 10.583], [-3.797, -0.009, 10.622], [-3.826, 6.732, 10.73], [-7.747, 0.0, 10.769], [-7.704, 4.37, 11.272], [-7.799, -2.287, 11.286], [-3.858, 4.463, 11.301], [-1.832, 1.143, 11.32], [-5.715, 1.104, 11.37], [-3.948, -2.205, 11.435], [-1.982, 7.838, 11.869], [-7.487, 1.127, 13.325], [-8.331, -2.161, 13.545], [-1.153, 1.161, 13.566], [-7.52, 4.324, 13.584], [-4.081, 4.412, 13.598], [-4.893, -2.214, 13.611], [-3.939, 7.711, 13.618], [-4.931, 1.037, 13.662], [-0.982, 2.809, 14.509], [-3.869, 6.074, 14.544], [-7.673, 2.692, 14.582], [-1.974, 9.1, 14.624], [-4.757, -0.604, 14.646], [-1.857, 6.396, 14.654], [-6.736, -0.725, 14.79], [-3.011, 2.463, 14.798], [-6.649, -3.668, 14.799], [-2.817, -0.289, 14.819], [-5.863, 5.792, 14.834], [-5.712, 2.992, 14.877], [-1.041, 4.206, 16.077], [-7.804, 4.153, 16.112], [-3.754, 4.664, 16.115], [-0.894, 1.375, 16.126], [-7.649, 1.324, 16.134], [-3.908, 7.495, 16.138], [-1.93, 7.755, 16.135], [-4.728, -2.032, 16.16], [-6.732, -2.24, 16.189], [-4.874, 0.831, 16.209], [-2.88, 1.099, 16.232], [-5.779, 4.418, 16.25], [-2.397, 4.425, 17.589], [-7.23, -5.574, 17.593], [-3.358, -2.25, 17.62], [-6.273, 1.087, 17.626], [-1.974, 9.146, 17.624], [-1.893, 6.363, 17.626], [-6.767, -0.855, 17.665], [-6.713, -3.633, 17.665], [-2.851, -0.313, 17.67], [-2.912, 2.492, 17.674], [-5.805, 5.812, 17.681], [-5.753, 3.021, 17.684], [-0.937, 1.364, 19.01], [-4.782, -1.973, 19.02], [-3.813, 4.699, 19.007], [-7.685, 1.359, 19.01], [-0.998, 4.148, 19.001], [-4.85, 0.822, 19.029], [-3.87, 7.478, 19.01], [-7.743, 4.145, 19.006], [-4.329, 2.76, 19.073], [-8.188, -0.579, 19.056], [-5.3, -3.911, 19.07], [-1.44, -0.577, 19.062], [-0.969, 2.758, 20.492], [-4.814, -0.577, 20.496], [-3.851, 6.086, 20.492], [-7.702, 2.757, 20.491], [-2.959, 2.529, 20.548], [-6.809, -0.804, 20.542], [-5.844, 5.858, 20.546], [-1.998, 9.19, 20.541], [-2.822, -0.347, 20.544], [-6.672, -3.679, 20.545], [-5.711, 2.986, 20.548], [-1.861, 6.313, 20.541], [-1.037, 4.196, 21.893], [-4.882, 0.862, 21.895], [-3.92, 7.526, 21.892], [-7.77, 4.195, 21.893], [-0.9, 1.32, 21.895], [-4.747, -2.011, 21.896], [-3.784, 4.652, 21.895], [-7.633, 1.319, 21.893], [-2.89, 1.09, 21.948], [-6.739, -2.239, 21.946], [-5.777, 4.423, 21.947], [-1.93, 7.753, 21.945], [-2.409, 4.422, 23.376], [-6.259, 1.09, 23.373], [-3.372, -2.24, 23.374], [-7.222, -5.571, 23.375], [-2.86, -0.301, 23.429], [-6.713, -3.63, 23.428], [-5.747, 3.029, 23.424], [-1.901, 6.362, 23.429], [-2.917, 2.482, 23.43], [-6.77, -0.848, 23.43], [-5.806, 5.816, 23.427], [-1.96, 9.145, 23.43], [-0.939, 1.366, 24.782], [-4.787, -1.966, 24.775], [-3.822, 4.695, 24.776], [-7.675, 1.367, 24.775], [-1.0, 4.149, 24.783], [-4.846, 0.819, 24.775], [-3.88, 7.48, 24.777], [-7.732, 4.153, 24.773], [-4.331, 2.756, 24.825], [-8.186, -0.574, 24.832], [-5.302, -3.903, 24.826], [-1.446, -0.574, 24.832], [-0.967, 2.758, 26.269], [-4.815, -0.574, 26.255], [-3.848, 6.089, 26.257], [-7.709, 2.762, 26.253], [-2.954, 2.528, 26.311], [-6.813, -0.802, 26.306], [-5.842, 5.866, 26.294], [-2.004, 9.195, 26.323], [-2.818, -0.346, 26.31], [-6.675, -3.675, 26.32], [-5.716, 2.988, 26.289], [-1.861, 6.317, 26.322]]}, "structure_relaxed_in_r2scan": {"lattice_angstrom": [[-1.923, 9.993, 0.0], [-7.693, -6.662, 0.0], [0.951, -0.543, 42.198]], "species": ["V", "V", "V", "V", "V", "V", "V", "V", "C", "C", "C", "C", "C", "C", "V", "V", "V", "C", "V", "C", "V", "V", "V", "V", "V", "V", "V", "V", "C", "V", "V", "C", "V", "V", "C", "C", "Si", "Si", "Si", "Si", "Si", "Si", "Si", "V", "Si", "Si", "Si", "Si", "Si", "Si", "Si", "Si", "Si", "Si", "Si", "Si", "Si", "Si", "Si", "Si", "Si", "Si", "Si", "Si", "Si", "Si", "Si", "Si", "Si", "Si", "Si", "Si", "Si", "Si", "Si", "Si", "Si", "Si", "Si", "Si", "Si", "Si", "Si", "Si", "Si", "Si", "Si", "Si", "Si", "Si", "Si", "Si", "Si", "Si", "Si", "Si", "Si", "Si", "Si", "Si", "Si", "Si", "Si", "Si", "Si", "Si", "Si", "Si", "Si", "Si", "Si", "Si", "Si", "Si", "Si", "Si", "Si", "Si", "Si", "Si", "Si", "Si", "Si", "Si", "Si", "Si", "Si", "Si", "Si", "Si", "Si", "Si", "Si", "Si", "Si", "Si", "Si", "Si", "Si", "Si", "Si", "Si", "V", "Si", "Si", "Si", "Si", "Si", "Si", "Si", "C", "C", "C", "V", "C", "V", "V", "V", "V", "V", "V", "V", "V", "V", "V", "V", "V", "V", "C", "V", "C", "V", "C", "C", "C", "C", "C", "C", "V", "V", "V", "V", "V", "V", "V", "V", "V", "V", "V", "V", "V", "V", "V", "V", "C", "C", "C", "C", "C", "C", "C", "C", "V", "V", "V", "V", "V", "V", "V", "V", "V", "V", "V", "V", "V", "V", "V", "V", "C", "C", "C", "C", "C", "C", "C", "C", "V", "V", "V", "V", "V", "V", "V", "V", "V", "V", "V", "V", "V", "V", "V", "V", "C", "C", "C", "C", "C", "C", "C", "C", "V", "V", "V", "V", "V", "V", "V", "V"], "cartesian_positions_angstrom": [[-8.592, 1.877, -14.573], [-2.934, -1.888, -14.578], [-5.699, -1.44, -14.574], [-5.827, 1.434, -14.593], [-6.8, -5.222, -14.572], [-4.723, 5.215, -14.571], [-2.009, 4.772, -14.532], [-1.832, 1.869, -14.552], [-6.72, 4.995, -14.563], [-7.699, -1.666, -14.508], [-3.832, 1.651, -14.524], [-2.878, 8.32, -14.486], [-4.29, -1.636, -13.144], [-7.231, 1.637, -13.147], [-6.684, 3.573, -13.138], [-4.842, -3.583, -13.114], [-7.818, -0.293, -13.06], [-0.467, 1.65, -13.066], [-3.799, 3.048, -13.056], [-3.358, 4.989, -13.019], [-3.727, 0.298, -13.046], [-7.725, -3.043, -13.007], [-2.854, 6.939, -12.991], [-0.978, -0.31, -12.984], [-5.687, -1.343, -11.757], [-5.826, 1.3, -11.804], [-6.628, -5.236, -11.787], [-4.896, 5.192, -11.738], [-6.277, -3.277, -11.681], [-3.002, -1.978, -11.693], [-8.51, 1.95, -11.678], [-5.273, 3.231, -11.674], [-1.906, 4.705, -11.53], [-1.806, 1.907, -11.616], [-1.522, 6.717, -11.428], [-2.305, -0.075, -11.404], [-7.568, -0.321, -10.496], [-3.853, 2.827, -10.534], [-3.24, 6.574, -10.5], [-4.828, -3.535, -10.507], [-6.758, 3.49, -10.499], [-3.976, 0.165, -10.483], [-0.559, 0.097, -10.466], [-7.521, -2.844, -10.19], [-1.955, 3.377, -8.678], [-5.842, 3.38, -8.3], [-5.699, -3.321, -8.241], [-3.763, 6.716, -8.215], [-7.688, 0.01, -8.188], [-0.12, 0.011, -8.166], [-3.847, 0.072, -8.162], [-3.821, 4.452, -7.547], [-7.702, -2.232, -7.496], [-3.8, -2.169, -7.465], [-5.788, 1.166, -7.452], [-7.75, 4.461, -7.443], [-1.962, 1.256, -7.462], [-1.893, 7.798, -7.406], [-7.693, -2.221, -5.104], [-1.923, 7.773, -5.104], [-5.77, 1.11, -5.104], [-7.693, 4.442, -5.104], [-1.923, 1.11, -5.104], [-3.846, 4.442, -5.104], [-3.846, -2.221, -5.104], [-5.77, -1.11, -4.318], [-7.693, 2.221, -4.318], [-3.846, 2.221, -4.318], [-5.77, 5.552, -4.318], [-7.693, -4.442, -4.318], [-1.923, 5.552, -4.318], [-1.923, -1.11, -4.318], [-5.77, -1.11, -1.963], [-7.693, 2.221, -1.963], [-3.846, 2.221, -1.963], [-5.77, 5.552, -1.963], [-7.693, -4.442, -1.963], [-1.923, 5.552, -1.963], [-1.923, -1.11, -1.963], [-3.846, 0.0, -1.178], [-5.77, 3.331, -1.178], [-1.923, 3.331, -1.178], [-3.846, 6.662, -1.178], [-5.77, -3.331, -1.178], [-7.693, 0.0, -1.178], [-1.923, 9.993, -1.178], [-3.846, 0.0, 1.178], [-5.77, 3.331, 1.178], [-1.923, 3.331, 1.178], [-3.846, 6.662, 1.178], [-5.77, -3.331, 1.178], [-7.693, 0.0, 1.178], [-1.923, 9.993, 1.178], [-1.923, 1.11, 1.963], [-3.846, 4.442, 1.963], [-7.693, -2.221, 1.963], [-1.923, 7.773, 1.963], [-3.846, -2.221, 1.963], [-5.77, 1.11, 1.963], [-7.693, 4.442, 1.963], [-1.923, 1.11, 4.318], [-3.846, 4.442, 4.318], [-7.693, -2.221, 4.318], [-1.923, 7.773, 4.318], [-3.846, -2.221, 4.318], [-5.77, 1.11, 4.318], [-7.693, 4.442, 4.318], [-7.693, -4.442, 5.104], [-1.923, 5.552, 5.104], [-5.77, -1.11, 5.104], [-7.693, 2.221, 5.104], [-1.923, -1.11, 5.104], [-3.846, 2.221, 5.104], [-5.77, 5.552, 5.104], [-3.855, 2.177, 7.439], [-7.694, -4.486, 7.457], [-1.926, -1.142, 7.45], [-7.688, 2.2, 7.454], [-5.757, 5.543, 7.477], [-1.923, 5.557, 7.476], [-5.779, -1.12, 7.494], [-1.938, 3.305, 8.16], [-5.758, 3.303, 8.214], [-5.781, -3.36, 8.231], [-1.926, 9.93, 8.238], [-3.827, -0.034, 8.277], [-3.839, 6.665, 8.308], [-7.7, 0.01, 8.319], [-1.948, 3.311, 10.477], [-5.727, 3.284, 10.556], [-5.779, -3.393, 10.574], [-1.902, 9.867, 10.59], [-3.75, -0.042, 10.654], [-3.81, 6.708, 10.713], [-7.706, -0.017, 10.722], [-7.677, 4.345, 11.277], [-7.756, -2.294, 11.3], [-3.828, 4.45, 11.31], [-1.793, 1.14, 11.338], [-5.684, 1.058, 11.377], [-3.913, -2.236, 11.497], [-1.933, 7.797, 11.851], [-7.448, 1.158, 13.356], [-8.351, -2.079, 13.543], [-1.053, 1.258, 13.576], [-7.633, 4.356, 13.595], [-4.087, 4.483, 13.615], [-4.986, -2.2, 13.621], [-3.899, 7.804, 13.649], [-4.881, 1.083, 13.667], [-1.007, 2.876, 14.552], [-3.937, 6.147, 14.537], [-7.651, 2.726, 14.574], [-1.952, 9.19, 14.696], [-4.737, -0.568, 14.628], [-1.886, 6.433, 14.657], [-6.723, -0.659, 14.81], [-3.03, 2.515, 14.846], [-6.675, -3.629, 14.822], [-2.807, -0.227, 14.829], [-5.922, 5.826, 14.89], [-5.69, 3.029, 14.888], [-1.046, 4.258, 16.087], [-7.802, 4.131, 16.148], [-3.743, 4.762, 16.14], [-0.861, 1.403, 16.142], [-7.622, 1.371, 16.142], [-3.931, 7.518, 16.158], [-1.926, 7.784, 16.136], [-4.71, -1.974, 16.146], [-6.732, -2.202, 16.192], [-4.866, 0.837, 16.23], [-2.862, 1.143, 16.242], [-5.773, 4.449, 16.263], [-2.395, 4.471, 17.598], [-7.218, -5.539, 17.613], [-3.362, -2.21, 17.629], [-6.266, 1.117, 17.635], [-1.958, 9.169, 17.632], [-1.904, 6.41, 17.645], [-6.766, -0.831, 17.665], [-6.716, -3.594, 17.669], [-2.858, -0.266, 17.676], [-2.901, 2.536, 17.672], [-5.793, 5.843, 17.695], [-5.75, 3.057, 17.686], [-0.938, 1.402, 19.01], [-4.789, -1.927, 19.013], [-3.816, 4.744, 19.004], [-7.686, 1.398, 19.007], [-0.984, 4.171, 18.992], [-4.84, 0.844, 19.028], [-3.857, 7.506, 19.003], [-7.734, 4.173, 19.013], [-4.321, 2.794, 19.063], [-8.187, -0.546, 19.048], [-5.297, -3.875, 19.061], [-1.437, -0.543, 19.052], [-0.962, 2.789, 20.492], [-4.814, -0.548, 20.5], [-3.848, 6.118, 20.495], [-7.698, 2.786, 20.495], [-2.956, 2.565, 20.541], [-6.816, -0.765, 20.542], [-5.847, 5.901, 20.542], [-2.001, 9.23, 20.542], [-2.813, -0.326, 20.54], [-6.661, -3.656, 20.545], [-5.701, 3.006, 20.542], [-1.851, 6.335, 20.542], [-1.041, 4.234, 21.877], [-4.884, 0.9, 21.884], [-3.923, 7.565, 21.878], [-7.771, 4.232, 21.881], [-0.888, 1.337, 21.877], [-4.739, -1.992, 21.884], [-3.775, 4.669, 21.879], [-7.622, 1.334, 21.877], [-2.886, 1.118, 21.928], [-6.736, -2.211, 21.93], [-5.773, 4.45, 21.927], [-1.925, 7.781, 21.928], [-2.405, 4.45, 23.369], [-6.256, 1.117, 23.371], [-3.368, -2.213, 23.372], [-7.218, -5.542, 23.37], [-2.866, -0.268, 23.417], [-6.719, -3.596, 23.418], [-5.753, 3.062, 23.413], [-1.904, 6.395, 23.418], [-2.905, 2.505, 23.414], [-6.758, -0.828, 23.418], [-5.796, 5.836, 23.413], [-1.946, 9.167, 23.417], [-0.943, 1.402, 24.76], [-4.791, -1.936, 24.76], [-3.824, 4.732, 24.752], [-7.679, 1.396, 24.756], [-0.989, 4.163, 24.764], [-4.831, 0.84, 24.754], [-3.864, 7.5, 24.755], [-7.722, 4.168, 24.752], [-4.324, 2.785, 24.796], [-8.182, -0.551, 24.806], [-5.3, -3.88, 24.801], [-1.44, -0.546, 24.802], [-0.966, 2.783, 26.258], [-4.813, -0.549, 26.235], [-3.837, 6.117, 26.24], [-7.709, 2.781, 26.238], [-2.958, 2.572, 26.298], [-6.817, -0.778, 26.287], [-5.836, 5.892, 26.262], [-2.009, 9.223, 26.305], [-2.808, -0.33, 26.284], [-6.665, -3.658, 26.302], [-5.71, 3.006, 26.258], [-1.844, 6.334, 26.309]]}}], "notes_on_the_results": {"notes": ["the search could add or remove atoms at the chemical potentials given, as if from a reservoir, and the interface energy includes what that gained; had the two crystals been their only source, with pure elements left over, the same cells would give 1.64 J/m², or less if those elements reacted in turn"]}, "run_times": ["structure search with the learned potential PET-MAD, 5 runs (181 to 300 atoms): 1,005 to 1,455 s each on 16 vCPUs (AMD EPYC, Intel Xeon).", "r²SCAN relaxation in our DFT code (300 atoms): 300 s on 60 vCPUs (AMD EPYC).", "r²SCAN single point in our DFT code (300 atoms): 1,973 s on 60 vCPUs (AMD EPYC).", "r²SCAN relaxation in our DFT code, 3 runs (181 to 258 atoms): 281 to 430 s each on 16 vCPUs (AMD EPYC).", "r²SCAN single point in our DFT code, 2 runs (181 to 194 atoms): 130 to 217 s each on 16 vCPUs (AMD EPYC).", "r²SCAN single point in our DFT code (258 atoms): 793 s on 60 vCPUs (Intel Xeon)."]}